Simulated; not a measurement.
{"formula": "Co2AlSi2", "space_group": "P-3m1", "property": "lattice thermal conductivity", "of": {"temperature_K": 600}, "method": {"name": "the phonons' Boltzmann equation with three-phonon, four-phonon and isotope scattering but none by electrons, and wave-like tunnelling between branches, on forces from r²SCAN", "program": "The DFT code, phono3py 4.13 and FourPhonon 1.3, with our own scripts for the force constants", "known_error": "In our test on six metals, against the lattice's part in published calculations that have the electrons' scattering, three came within 15% and three were about 2 to 4 times too high, and four carbides and nitrides that we checked for their high values were 4 to 9 times too high."}, "notes": ["The crystal is taken as perfectly ordered, and any mixing of its elements on one kind of site, as in a solid solution, would usually lower the conductivity, and greatly if their masses differ widely.", "The conductivity is a mean over directions, for the perfect lattice as it is at 0 K, whether or not that survives to this temperature.", "The force constants were fitted to the forces in 114 randomly displaced supercells, without the long-range forces of Born charges, which need a gap.", "In r²SCAN the crystal has no gap, or one of under 0.1 eV. Heat that electrons carry, which is most of a good metal's, is left out, and so is their scattering of phonons. In our test, InAs, InSb and black phosphorus, whose calculated gaps are under 0.1 eV, came within 13% of their measured conductivities. Cu, TiC and θ-TaN came within 15% of the lattice's part in published calculations that have that scattering, but W was 4 times as high. Al was about 2 to 3.5 times as high as published even without it.", "The strongest bonds set the cubic forces' share, which says little of a loosely held atom.", "The carriers' medians are weighted by the heat that each mode carries, and that of the free path needn't be the product of the other two. These medians follow whichever modes still carry the heat, so more scattering can raise them.", "Branches are counted from the lowest at each wavevector.", "The phonons' mesh has 2,925 wavevectors, and a listed mode's share of the heat is that of all its equivalent wavevectors together. The modes nearest Γ also stand for the longer waves that the mesh misses, so their shares, and those of the lowest frequencies, depend on the mesh.", "Tunnelling between branches is in the conductivity, and is left out of the shares of the heat and of the medians. Tunnelling isn't calculated again for any figure in grains, with one isotope or without four-phonon scattering.", "The grains' walls are taken to scatter every phonon.", "The heat capacity and the diffusivity too are the vibrations' alone.", "The supercells' electrons are smeared by 0.2 eV, which weakens any anomaly that comes from the Fermi surface.", "Wavevectors q are in the reciprocal axes of the conventional cell.", "The remaining notes are on the crystal's structure and ground state.", "A real form can lie above another if it is made at high pressure or temperature. DFT can also misrank two forms, as r²SCAN puts rutile above anatase, and hcp Co above bcc.", "r²SCAN puts the magnetic metals Cr, Fe and Co too low in energy beside many of their compounds, so one that has been made can seem unstable, most of all where that element is among its competing phases."], "values": {"conductivity_W_per_m_K": 6.8, "conductivity_by_axis_W_per_m_K": {"a": 7.3, "b": 7.3, "c": 5.8}, "isotopically_pure_conductivity_W_per_m_K": 6.8, "conductivity_in_100_nm_grains_W_per_m_K": 5.4, "lattice_thermal_diffusivity_mm2_per_s": 2.1, "isochoric_heat_capacity_MJ_per_m3_K": 3.3, "heat_carriers": {"median_free_path_nm": 17, "median_speed_km_per_s": 4.2, "median_lifetime_ps": 3.5, "percent_of_heat_capacity_that_carries_half_the_heat": 1.4}, "frequency_below_which_heat_is_carried_cm-1": {"50%": 109, "90%": 227}, "percent_of_heat_by_frequency_cm-1": {"0 to 50": 10, "50 to 100": 31, "100 to 150": 26, "150 to 200": 16, "200 to 250": 10, "250 to 300": 5, "over 300": 1}, "percent_of_heat_by_branch": {"1": 23, "2": 27, "3": 33, "4": 4, "5": 4, "6": 1, "7 to 15": 7}, "modes_that_carry_the_most_heat": [{"branch": 3, "at": "q = (1/15, 0, 1/13)", "equivalent_wavevectors": 6, "frequency_cm-1": 66, "speed_km_per_s": 7.6, "lifetime_ps": 17, "percent_of_heat": 3.3}, {"branch": 3, "at": "q = (1/15, 0, 0)", "equivalent_wavevectors": 6, "frequency_cm-1": 52, "speed_km_per_s": 7.7, "lifetime_ps": 13, "percent_of_heat": 3.2}, {"branch": 3, "at": "q = (0, 1/15, 1/13)", "equivalent_wavevectors": 6, "frequency_cm-1": 67, "speed_km_per_s": 7.5, "lifetime_ps": 14, "percent_of_heat": 2.7}, {"branch": 3, "at": "q = (1/15, 1/15, 1/13)", "equivalent_wavevectors": 12, "frequency_cm-1": 96, "speed_km_per_s": 7.2, "lifetime_ps": 7.3, "percent_of_heat": 2.1}, {"branch": 1, "at": "q = (1/15, 0, 0)", "equivalent_wavevectors": 6, "frequency_cm-1": 26, "speed_km_per_s": 4.0, "lifetime_ps": 30, "percent_of_heat": 2.0}, {"branch": 2, "at": "q = (1/15, 0, 0)", "equivalent_wavevectors": 6, "frequency_cm-1": 31, "speed_km_per_s": 4.6, "lifetime_ps": 20, "percent_of_heat": 1.7}, {"branch": 3, "at": "q = (1/15, 1/15, 0)", "equivalent_wavevectors": 6, "frequency_cm-1": 88, "speed_km_per_s": 7.4, "lifetime_ps": 7.3, "percent_of_heat": 1.2}, {"branch": 3, "at": "q = (1/15, 0, 2/13)", "equivalent_wavevectors": 6, "frequency_cm-1": 104, "speed_km_per_s": 7.6, "lifetime_ps": 7.3, "percent_of_heat": 1.1}], "heat_capacity_weighted_anharmonic_linewidth_percent_of_frequency": 2.4, "cubic_forces_at_classical_thermal_displacements_percent_of_harmonic": 21, "four_phonon_percent_of_heat_carrying_phonons_scattering": 8, "tunnelling_percent_of_conductivity": 4}, "structure": {"cell": {"a": 3.894, "c": 4.583}, "sites": [["Co", "2d", "1/3", "2/3", 0.1618], ["Al", "1a", 0, 0, 0], ["Si", "2d", "1/3", "2/3", 0.6519]], "relaxed_in": "r²SCAN", "starting_structure": "a calculated one from the Materials Project"}, "ground_state": {"method": "r²SCAN", "program": "dft", "energy_above_hull_meV_per_atom": 31, "magnetic_order": "none"}, "notes_on_the_results": {"notes": ["The conductivity would be 10% higher without four-phonon scattering, and 1% lower in the relaxation-time approximation.", "Our own correction for the longest sound waves, which phono3py's mesh samples poorly, gives 8% of the conductivity.", "A separate calculation of its harmonic spectrum, by frozen waves, found no imaginary mode at its own wavevectors.", "The remaining notes are on the crystal's structure and ground state.", "The crystal lies 31 meV per atom above another structure of this formula, one from our own calculations in space group P3m1."]}, "run_times": {"this_property": ["Drawing of randomly displaced supercells: 1 s on 4 vCPUs (Intel Xeon).", "r²SCAN single point, 118 runs: from 9 s (20 atoms, 4×4×4 k-mesh) to 95 s (30 atoms, 5×5×5 k-mesh) on 16 vCPUs, summing to 56 min.", "phono3py and FourPhonon, phonon Boltzmann transport with three-phonon scattering and randomly sampled four-phonon processes, after a fit of force constants to given forces (5 atoms, 2,925 three-phonon q-points): 2.9 min on 16 vCPUs (Intel Xeon).", "Together these used 16 vCPU-hours."]}}